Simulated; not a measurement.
{"fragment": "Ta(CH3)(NH)", "formula": "TaCH4N", "face": "ε-TaN(10-11)", "about": "Part of a network of reactions for the thermal atomic layer deposition of TaN on itself. The slab was cut from the crystal at rev-vdW-DF2's lattice (a = 5.210, c = 2.913 Å), and is 9.2 Å thick, with its lowest 58% of atoms held and N outermost. In rev-vdW-DF2 it had the lowest surface energy of 12 endings with the film's own formula, of 4 low-index faces that aren't polar, each in its smallest cell. In rev-vdW-DF2's tests of this slab with Cl, CO and an adatom, a finer k-mesh than the energies' moved an energy of adsorption by up to 0.02 eV (0.7%), a wider cell (where the site was the same) by 0.006 eV (0.3%), and more held layers by 0.03 eV (1.1%), where the percentages are of those energies' mean size. Vibrations are taken on a rigid slab, so by the reduced mass the stretch of a bond to one of its N, other than H's, can be a quarter or more too low. The film is taken to be this form of the crystal, though it may grow in another, or be amorphous.", "method": "Plane-wave PAW DFT. rev-vdW-DF2 made the structures and vibrations, from starts that learned potentials proposed, and r²SCAN+rVV10, optB88-vdW and RPBE are single points on those structures. optB88-vdW is close kin to rev-vdW-DF2, so their agreement shows little, and RPBE has no dispersion, so it binds large fragments too weakly. A star marks what is adsorbed. Each fragment is alone in its cell on a clean face, where a film that grows is crowded and rough. Energies are electronic, with no zero-point energy unless they say so. The slab is Ta48N48, with its lowest 56 atoms held, in a cell of 1.12 nm² by 27.5 Å, with a dipole correction. Its k-mesh is 2×2 shifted for structures and 3×3 shifted for energies, which are extrapolated from a Gaussian smearing of 0.2 eV. Each energy had a search for lower electronic states. rev-vdW-DF2's also tested for a magnet, and the other methods have spin only where it found one. Free molecules and solids were relaxed in rev-vdW-DF2 too, in cells and meshes of their own, and each method has one cutoff for them and the slab. Atoms count as bonded within 1.22 times the sum of their covalent radii plus 0.1 Å, and hollows of different stacking aren't told apart. Wavenumbers are with the slab held still, so by the reduced mass the stretch of a bond to one of its atoms is too low, by up to about half where that atom is much the lighter.", "search": "The learned potential PET-MAD relaxed 112 starts, which were made by docking it at random sites. It then tried 64 changes to the lowest. Another learned potential relaxed 144 more starts. DFT relaxed 4 of the proposed structures.", "known_errors": ["Against 9 binding energies of H, O and small molecules on Ru, Rh and Ir, derived from measurements, the mean absolute error was 0.33 eV (29% of the mean size) in rev-vdW-DF2, 0.49 (43%) in r²SCAN+rVV10, 0.33 (29%) in optB88-vdW and 0.29 (25%) in RPBE. In rev-vdW-DF2, all of them were too strong. RPBE's error is mostly that of NH₃ and two alkanes, which it binds too weakly or not at all. In rev-vdW-DF2, 7 differences between them of over 0.2 eV (0.61 on average) were 25% off, and 100% had the right sign. So rev-vdW-DF2 missed our pass mark (0.2 eV and 25%, with differences under 50% off and 85% right in sign). Trends between faces are barely tested. No measured case had a halogen, a precursor or a large ligand, or was on Mo or a compound.", "In all 26 whole reactions that were checked against tabulated enthalpies (of metal halides, carbonyls and RuO₄), all four methods put the way from the gaseous precursor to the film too far uphill, by a mean 1.6 to 1.9 eV a molecule (47% to 57% of the mean size). Their spread doesn't show this error, and how it's shared among the steps is unknown.", "A random 75 early fragments were searched again, about three times as hard and from another seed. In rev-vdW-DF2 that found a state over 0.1 eV lower (3% of a mean formation energy) in 6 of them, by at most 0.8 eV. The larger ones among them had had about 50 to 65 starts on PET-MAD, where later ones have 112."], "first_starts_that_became_something_else_on_PET-MAD": {"Ta(NH)* + CH3*": 1, "Ta(CH3)* + NH*": 1}, "formation_energy_eV": {"reaction": "Ta(solid) + CH4(g) + NH3(g) → Ta(CH3)(NH)* + 1.5 H2(g)", "rev-vdW-DF2": -1.07, "r²SCAN+rVV10": -1.21, "optB88-vdW": -1.27, "RPBE": -0.44, "range": "0.83 eV, 83% of their mean size (0.20 eV without RPBE)", "signs": "agree"}, "in_rev-vdW-DF2": {"bonded": "Ta to 1 N and 4 Ta; N to 2 Ta", "bonds_to_the_slab_Å": {"Ta1–N(s)": [2.06], "Ta1–Ta(s)": [2.79, 2.86, 3.25, 3.3], "N6–Ta(s)": [2.15, 2.32]}, "own_bonds_Å": {"Ta1–C2": 2.17, "C2–H3": 1.11, "C2–H4": 1.1, "C2–H5": 1.11, "Ta1–N6": 2.02, "N6–H7": 1.03}, "bader_charge_e": -0.22, "bader_charges_e": {"Ta1": 1.38, "C2": -0.52, "H3": -0.0, "H4": 0.01, "H5": 0.0, "N6": -1.47, "H7": 0.38}, "work_function_eV": {"clean": 4.28, "with_it": 4.11}, "d_band_centre_of_the_bonded_atoms_when_clean_eV": 0.9, "largest_move_of_a_slab_atom_Å": 0.22, "wavenumbers_cm-1": "60 75 115 125 131 169 284 395 435 470 492 565 714 779 1123 1358 1361 2896 2966 2972 3332", "poses_and_their_eV_above_it_on_the_structures_mesh": [["Ta to 1 N and 4 Ta; N to 2 Ta", 0.0], ["Ta to 2 N and 4 Ta; N to 2 Ta", 0.08], ["Ta to 2 N and 4 Ta; N to 2 Ta", 0.32]], "structure_Å": "Ta1 0.00 0.00 1.29; C2 0.68 -0.42 3.30; H3 0.08 0.13 4.05; H4 0.59 -1.50 3.54; H5 1.73 -0.13 3.43; N6 -1.38 1.43 0.92; H7 -2.07 1.78 1.60; Ta(s) 0.91 0.32 -1.33; Ta(s) -2.53 0.29 -0.74; Ta(s) -0.49 -2.18 -0.50; Ta(s) -0.40 2.76 -0.47; N(s) 1.26 -1.18 0.17"}, "run_times": ["a search for a fragment's poses with the learned potential PET-MAD (103 atoms): 439 s on 16 vCPUs (Intel Xeon).", "relaxations with a learned potential, and not DFT (103 atoms): 34 s on one shared H100.", "rev-vdW-DF2 relaxation of a slab, 5 runs (96 to 103 atoms): 72 to 622 s each on 16 vCPUs (AMD EPYC, Intel Xeon).", "rev-vdW-DF2 single point on a slab, with a search for lower electronic states, 4 runs (96 to 103 atoms): 88 to 2,367 s each on 16 vCPUs (AMD EPYC, Intel Xeon).", "r²SCAN+rVV10 single point on a slab, with a search for lower electronic states, 2 runs (96 to 103 atoms): 280 to 676 s each on 16 vCPUs (AMD EPYC, Intel Xeon).", "optB88-vdW single point on a slab, with a search for lower electronic states, 2 runs (96 to 103 atoms): 127 to 591 s each on 16 vCPUs (Intel Xeon).", "RPBE single point on a slab, with a search for lower electronic states, 2 runs (96 to 103 atoms): 103 to 188 s each on 16 vCPUs (Intel Xeon).", "rev-vdW-DF2 force constants of an adsorbate by finite differences in the DFT code, 2 runs (103 atoms): 1,139 to 1,323 s each on 16 vCPUs (Intel Xeon)."]}